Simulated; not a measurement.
{"step": "(Cp)* → cyclo[CCHCHCHCH]* + H*", "abbreviations": {"Cp": "cyclopentadienyl, C5H5"}, "face": "ZrSi₂(021)", "about": "Part of a network of reactions for the thermal atomic layer deposition of ZrSi2 on itself. The slab was cut from the crystal at rev-vdW-DF2's lattice (a = 3.698, b = 14.789, c = 3.674 Å), and is 8.9 Å thick, with its lowest 56% of atoms held and Si outermost. In rev-vdW-DF2 it had the lowest surface energy, by only 2.8%, of 36 endings of 9 low-index faces that aren't polar, each in its smallest cell, at chemical potentials midway between those of the film's equilibria with its two neighbouring solids. In rev-vdW-DF2's tests of this slab with Cl, CO and an adatom, a finer k-mesh than the energies' moved an energy of adsorption by up to 0.02 eV (1.3%), a wider cell (where the site was the same) by 0.03 eV (2.3%), and more held layers by 0.10 eV (7.1%), where the percentages are of those energies' mean size. By rev-vdW-DF2's static energies this ending would take up more Si even at the film's Si-poor limit, so a lone fragment here binds to a face that would probably be partly covered.", "method": "Plane-wave PAW DFT in our DFT code. rev-vdW-DF2 made the structures and vibrations, from starts that learned potentials proposed, and r²SCAN+rVV10, optB88-vdW and RPBE are single points on those structures. optB88-vdW is close kin to rev-vdW-DF2, so their agreement shows little, and RPBE has no dispersion, so it binds large fragments too weakly. A star marks what is adsorbed. Each fragment is alone in its cell on a clean face, where a film that grows is crowded and rough. Energies are electronic, with no zero-point energy unless they say so. The slab is Zr18Si36, with its lowest 30 atoms held, in a cell of 0.92 nm² by 27.5 Å, with a dipole correction. Its k-mesh is 2×2 shifted for structures and 3×3 for energies, which are extrapolated from a Gaussian smearing of 0.2 eV. Each energy had a search for lower electronic states. rev-vdW-DF2's also tested for a magnet, and the other methods have spin only where it found one. Wavenumbers are with the slab held still, so by the reduced mass the stretch of a bond to one of its atoms is too low, by up to about half where that atom is much the lighter. Reactants and products are each at their lowest found, and apart, from runs that aren't among those timed here. Atoms count as bonded within 1.22 times the sum of their covalent radii plus 0.1 Å, and hollows of different stacking aren't told apart.", "search": "The learned potential PET-MAD began 18 scans and 40 guesses with the bonds half made, and refined the lowest, which it also tried at 24 other places. Another learned potential climbed from 32 copies of the lowest tops. DFT tried 3 of the lowest paths, and a lower one may exist. Moves between sites and conformers are taken to be faster than the step. One calculator jumped between all these structures, which is the likely cause of any warning on its trajectory's energy.", "known_errors": ["Against 15 barriers of small molecules on Ru, Rh, Ir and NiAl, derived from measurements (three are those of functionals that match molecular beams, one of them RPBE), the mean absolute error was 0.41 eV (46% of the mean size) in rev-vdW-DF2, 0.50 (55%) in r²SCAN+rVV10, 0.35 (39%) in optB88-vdW and 0.16 (18%) in RPBE. On average rev-vdW-DF2 put the 7 from the gas 0.56 eV (77%) too low, the 5 splittings on the surface 0.29 eV (31%) too low and the 3 recombinations 0.28 eV (22%) too high. In rev-vdW-DF2, 29 differences between them of over 0.2 eV (0.87 on average) were 58% off, and 86% had the right sign. So rev-vdW-DF2 missed our pass mark (0.2 eV and 25%, with differences under 50% off and 85% right in sign). RPBE met it. Trends between faces are barely tested. No measured case had a halogen, a precursor or a large ligand, or was on Mo or a silicide.", "A random 162 steps were searched again on PET-MAD alone, about three times as hard and from another seed. In rev-vdW-DF2 its top was over 0.1 eV lower (about 14% of a typical barrier) in 24, and that much higher in 11. Only 10 of the lower ones were converged saddles that lead to the products, and those were at most 0.5 eV lower.", "As a test of the program alone, VASP made r²SCAN+rVV10 single points on the same structures for 1099 steps of smaller fragments without spin. Its barriers differed from our DFT code's by a mean 0.004 eV (0.6% of their mean size), and by at most 0.03."], "outcome": "The top is a saddle that was converged on DFT's forces, with a negative curvature along its mode. DFT relaxations from its two sides gave the structures before and after it. Those could stop at 0.05 eV/Å, so either may be a shelf and no true minimum.", "top_above_the_reactants_eV": {"rev-vdW-DF2": 1.07, "r²SCAN+rVV10": 1.17, "optB88-vdW": 1.09, "RPBE": 0.96, "range": "0.21 eV, 20% of their mean size (0.10 eV without RPBE)"}, "reaction_energy_eV": {"rev-vdW-DF2": -0.56, "r²SCAN+rVV10": -0.57, "optB88-vdW": -0.52, "RPBE": -0.41, "range": "0.16 eV, 31% of their mean size (0.05 eV without RPBE)", "signs": "agree"}, "rates": {"about": "By transition-state theory, at kT/h over the highest in free energy of the top and the two sides, with no tunnelling, diffusion or count of equivalent paths. Where two fragments meet, a constant is per site, and is to be multiplied by both coverages. The adsorbate's atoms vibrate harmonically on a rigid slab, with imaginary modes and those under 50 cm⁻¹ raised to that, which understates the entropy of what is loosely bound.", "°C": [200, 300, 400], "forward": {"rev-vdW-DF2_zero_point_change_to_the_top_eV": -0.18, "rev-vdW-DF2_prefactor_over_the_top_at_300_°C_per_s": "1.2e+13", "log10_rate_constant_per_s": {"rev-vdW-DF2": [3.6, 5.3, 6.5], "r²SCAN+rVV10": [2.5, 4.4, 5.7], "optB88-vdW": [3.3, 5.1, 6.4], "RPBE": [4.7, 6.2, 7.3], "range": [2.2, 1.8, 1.6], "range_without_RPBE": [1.1, 0.9, 0.8]}}, "backward": {"rev-vdW-DF2_zero_point_change_to_the_top_eV": -0.1, "rev-vdW-DF2_prefactor_over_the_top_at_300_°C_per_s": "1.2e+14", "log10_rate_constant_per_s": {"rev-vdW-DF2": [-2.3, 0.7, 2.7], "r²SCAN+rVV10": [-3.5, -0.3, 1.9], "optB88-vdW": [-2.1, 0.8, 2.9], "RPBE": [0.5, 2.9, 4.7], "range": [4.0, 3.2, 2.8], "range_without_RPBE": [1.4, 1.1, 1.0]}}}, "in_rev-vdW-DF2": {"apart": {"(Cp)*": "C to 1 Si; C to 1 Zr", "cyclo[CCHCHCHCH]*": "C to 1 Si and 1 Zr; C to 1 Zr (×4)", "H*": "H to 1 Si and 1 Zr"}, "along_the_path": {"before": {"eV_against_the_top_on_the_structures_mesh": -1.01, "parting_C5–H6_Å": 1.1, "bonded": "C to 1 Si"}, "top": {"eV_against_the_top_on_the_structures_mesh": 0.0, "parting_C5–H6_Å": 1.67, "bonded": "C to 1 Si and 1 Zr; H to 1 Zr"}, "after": {"eV_against_the_top_on_the_structures_mesh": -0.72, "parting_C5–H6_Å": 2.97, "bonded": "C to 1 Si and 1 Zr; H to 1 Si and 2 Zr; C to 1 Zr"}}, "at_the_top": {"bonds_to_the_slab_Å": {"C5–Si(s)": [1.92], "C5–Zr(s)": [2.5], "H6–Zr(s)": [1.99]}, "own_bonds_Å": {"C1–C3": 1.37, "C3–C5": 1.48, "C5–C7": 1.47, "C1–C9": 1.44, "C7–C9": 1.37}, "bader_charge_e": -1.1, "bader_charges_e": {"C1": -0.03, "C3": -0.07, "C5": -0.86, "C7": -0.07, "C9": -0.03}, "work_function_eV": {"clean": 4.95, "with_it": 4.67}, "d_band_centre_of_the_bonded_atoms_when_clean_eV": 1.3, "largest_move_of_a_slab_atom_Å": 0.09, "wavenumbers_cm-1": "1033i 49 77 131 182 208 294 554 607 656 704 720 804 828 875 897 973 1026 1054 1108 1112 1260 1345 1377 1388 1503 3103 3112 3125 3134", "structure_Å": "C1 0.00 0.00 3.19; H2 -0.22 -0.55 4.10; C3 -0.25 -0.43 1.91; H4 -0.73 -1.36 1.62; C5 0.17 0.62 0.96; H6 -1.46 0.84 0.65; C7 0.71 1.69 1.82; H8 1.17 2.60 1.45; C9 0.60 1.31 3.13; H10 0.93 1.89 3.99; Zr(s) -0.87 1.60 -1.09; Si(s) 1.33 0.05 -0.45"}}, "run_times": ["a search for a fragment's poses with the learned potential PET-MAD (64 atoms): 472 s on 16 vCPUs (AMD EPYC).", "a search for a step's saddles with the learned potential PET-MAD (64 atoms): 1,172 s on 16 vCPUs (AMD EPYC).", "rev-vdW-DF2 search for a saddle and its ends in our DFT code, with the learned potential PET-MAD choosing the steps (64 atoms): 690 s on 16 vCPUs (AMD EPYC).", "rev-vdW-DF2 relaxation of a slab in our DFT code (54 atoms): 18 s on 16 vCPUs (AMD EPYC).", "rev-vdW-DF2 single point on a slab in our DFT code, with a search for lower electronic states, 3 runs (54 to 64 atoms): 10 to 330 s each on 16 vCPUs (AMD EPYC, Intel Xeon).", "r²SCAN+rVV10 single point on a slab in our DFT code, with a search for lower electronic states, 2 runs (54 to 64 atoms): 185 to 227 s each on 16 vCPUs (Intel Xeon).", "optB88-vdW single point on a slab in our DFT code, with a search for lower electronic states, 2 runs (54 to 64 atoms): 26 to 75 s each on 16 vCPUs (AMD EPYC, Intel Xeon).", "RPBE single point on a slab in our DFT code, with a search for lower electronic states, 2 runs (54 to 64 atoms): 42 to 44 s each on 16 vCPUs (Intel Xeon).", "searches for saddles and their ends with a learned potential, and not DFT (64 atoms): 8 s on one shared H100.", "rev-vdW-DF2 force constants of an adsorbate by finite differences in our DFT code, 2 runs (64 atoms): 199 to 474 s each on 16 vCPUs (AMD EPYC, Intel Xeon)."]}